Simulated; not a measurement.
{"property": "segregation of a dopant, solute or vacancy to a planar fault", "host": "Pt", "host_structure": "fcc", "fault": "coherent twin boundary on (1 1 1)", "guest": "Ti on a site of Pt", "series": ["Guests on sites of Pt at the coherent twin boundary on (1 1 1) in fcc Pt"], "definition": "A segregation energy is that of the cell with the guest at a site, less that with it at the reference, 9.1 Å from the fault's middle. A negative one means that the fault binds the guest.", "method": "r²SCAN, with plane waves and PAW, in a fixed periodic cell of 192 sites, in which the faults lie 18 Å apart and the guest 9.7 Å from its images. The learned potential PET-MAD, which knows no charge, relaxed 15 starts, with the guest or its neighbours pushed off each site. r²SCAN relaxed every atom, from each ideal site, keeping each start's symmetry. The plane waves faded out smoothly about a cutoff of 570 eV, with Gaussian smearing of 0.2 eV, and energies are taken to zero width. It was relaxed on 4×4×1 k-points, and its energy is on 7×7×2. The DFT code's search for lower electronic states ran on each final structure, on the coarser mesh, and included magnetic ones. PBEsol and RPBE repeated the main sites as single points on r²SCAN's structures, at 330 and 330 eV. The structures were scaled by 0.994 for PBEsol and 1.013 for RPBE, which brings the pure host to that functional's own volume. There is no spin–orbit coupling, and no vibration or temperature. Neighbours are listed out to 3.40 Å, or to 1.22 times the nearest one's distance if that is more.", "known_errors": "No segregation energy has been checked directly. The changes that they imply in an intrinsic fault's energy missed their check against four measured alloys of Cu and Ag, with 5 to 10% of solute: all fell, as measured, but the median error was 75% (8 mJ/m²), and the three of Cu fell too far. Wider or longer cells, or denser k-meshes, moved the energies of ten substitutional solutes in nonmagnetic elemental metals by 0.005 eV (5%) on average, and at most by 0.02. Larger cells weren't tried in compounds. A search with three times the starts and no symmetry changed one of 13 cases drawn at random, none of them an interstitial, by over 0.01 eV. That was Ni in TiN, by 0.06, which can leave its site in several directions. A metal's expansion is an estimate, corrected by the finer mesh's stress and a guessed stiffness, and can differ by 0.05 Å from its relaxed structure's.", "doubts": ["Some of these results are doubtful; see the notes after them."], "segregation_energy_on_the_site_nearest_the_fault's_middle_eV": {"r2SCAN": 0.005, "PBEsol": -0.007, "RPBE": -0.003}, "agreement": "Every method is within 0.01 of zero.", "lowest_site_near_the_fault": {"height_ang": -4.57, "segregation_energy_eV": {"r2SCAN": -0.036, "PBEsol": -0.033, "RPBE": -0.032}}, "sites": [{"height_ang": 0.0, "segregation_energy_eV": {"r2SCAN": 0.005, "PBEsol": -0.007, "RPBE": -0.003}, "r2SCAN": {"without_the_guest": {"stacking": "hexagonal", "neighbours_ang": "6 Pt at 2.787, 6 Pt at 2.808", "bader_charge_e": -0.01}, "neighbours_ang": "6 Pt at 2.739, 6 Pt at 2.748", "move_off_the_site_ang": 0.0, "bader_charge_e": 1.71, "segregation_on_the_coarser_mesh_eV": 0.003}}, {"height_ang": -2.3, "segregation_energy_eV": {"r2SCAN": -0.025, "PBEsol": -0.037, "RPBE": -0.03}, "r2SCAN": {"without_the_guest": {"stacking": "cubic", "neighbours_ang": "9 Pt at 2.786, 3 Pt at 2.808", "bader_charge_e": 0.0}, "neighbours_ang": "9 Pt at 2.743, 3 Pt at 2.751", "move_off_the_site_ang": 0.04, "bader_charge_e": 1.71, "segregation_on_the_coarser_mesh_eV": -0.02}}, {"height_ang": -4.57, "segregation_energy_eV": {"r2SCAN": -0.036, "PBEsol": -0.033, "RPBE": -0.032}, "r2SCAN": {"without_the_guest": {"stacking": "cubic", "neighbours_ang": "12 Pt at 2.786", "bader_charge_e": 0.0}, "neighbours_ang": "3 Pt at 2.724, 3 Pt at 2.738, 6 Pt at 2.744", "move_off_the_site_ang": 0.01, "bader_charge_e": 1.71, "segregation_on_the_coarser_mesh_eV": -0.041}}, {"height_ang": -6.85, "segregation_energy_eV": {"r2SCAN": -0.017}, "r2SCAN": {"without_the_guest": {"stacking": "cubic", "neighbours_ang": "12 Pt at 2.787", "bader_charge_e": 0.0}, "neighbours_ang": "6 Pt at 2.731, 6 Pt at 2.744", "move_off_the_site_ang": 0.0, "bader_charge_e": 1.71, "segregation_on_the_coarser_mesh_eV": -0.014}}, {"height_ang": -9.12, "role": "the reference", "stands_at_eV": 0.0, "r2SCAN": {"without_the_guest": {"stacking": "cubic", "neighbours_ang": "12 Pt at 2.787", "bader_charge_e": 0.0}, "neighbours_ang": "6 Pt at 2.732, 6 Pt at 2.744", "move_off_the_site_ang": 0.0, "bader_charge_e": 1.71}}], "change_in_the_fault's_energy_for_each_percent_of_those_sites_mJ_per_m2": {"about": "It's an estimate for dilute guests spread at random, with no segregation. One part sums the energies on the 5 atomic planes of Pt nearest the fault, and is uncertain by about 2.0, from the reference alone. The other is from the fault's own stress, as each per cent changes the lattice by −0.019%, taken as alike along all axes.", "r2SCAN": -3.2, "its_parts": {"from_the_sites": -2.8, "from_the_lattice": -0.4}}, "relaxation_volume_at_the_reference_from_the_cell's_pressure_r2SCAN_ang3": -0.9, "clean_fault_r2SCAN": {"energy_mJ_per_m2": 163, "expansion_along_the_normal_ang": 0.04, "volume_for_each_site_ang3": 15.34}, "perfect_crystal_r2SCAN": {"space_group": "Fm-3m (225)", "unstrained_cell_to_which_the_indices_refer": {"a_ang": 3.942, "b_ang": 3.942, "c_ang": 3.942, "alpha": 90.0, "beta": 90.0, "gamma": 90.0}, "bulk_modulus_at_fixed_shape_and_sites_GPa": 271}, "structures_r2SCAN": {"about": "The atoms are those nearest the guest, in Å from it, with z along the fault's normal.", "cell_ang": [[8.361, -4.827, 0.0], [0.0, 9.655, 0.0], [0.0, 0.0, 36.49]], "at_a_height_of_0.0_ang": ["Ti 0.000 0.000 0.000", "Pt -1.370 0.791 -2.236", "Pt -1.370 0.791 2.236", "Pt 0.000 -1.581 -2.236", "Pt 0.000 -1.581 2.236", "Pt 1.370 0.791 -2.236", "Pt 1.370 0.791 2.236", "Pt 1.365 2.384 0.000", "Pt 2.748 -0.010 0.000", "Pt -1.382 -2.375 0.000", "Pt 1.382 -2.375 0.000", "Pt -2.748 -0.010 0.000", "Pt -1.365 2.384 0.000", "Pt -2.812 -1.623 -2.296", "Pt -2.812 -1.623 2.296", "Pt 2.812 -1.623 -2.296", "Pt 2.812 -1.623 2.296", "Pt 0.000 3.247 -2.296", "Pt 0.000 3.247 2.296", "Pt -1.394 -0.805 -4.533", "Pt -1.394 -0.805 4.533", "Pt 0.000 1.609 -4.533", "Pt 0.000 1.609 4.533", "Pt 1.394 -0.805 -4.533", "Pt 1.394 -0.805 4.533", "Pt 4.168 2.406 0.000", "Pt 0.000 -4.813 0.000", "Pt -4.168 2.406 0.000", "Pt 4.164 0.789 -2.297", "Pt 4.164 0.789 2.297"], "at_the_reference": ["Ti 0.000 0.000 0.000", "Pt 1.369 0.790 -2.229", "Pt -1.369 -0.790 2.229", "Pt 1.369 -0.790 2.229", "Pt 0.000 -1.581 -2.229", "Pt 0.000 1.581 2.229", "Pt -1.369 0.790 -2.229", "Pt 1.372 2.377 0.000", "Pt 2.744 0.000 0.000", "Pt -1.372 -2.377 0.000", "Pt 1.372 -2.377 0.000", "Pt -2.744 0.000 0.000", "Pt -1.372 2.377 0.000", "Pt 2.812 1.623 2.275", "Pt -2.812 -1.623 -2.275", "Pt 0.000 -3.247 2.275", "Pt 2.812 -1.623 -2.275", "Pt -2.812 1.623 2.275", "Pt 0.000 3.247 -2.275", "Pt 1.395 0.805 4.520", "Pt -1.395 -0.805 -4.520", "Pt 0.000 -1.610 4.520", "Pt 1.395 -0.805 -4.520", "Pt -1.395 0.805 4.520", "Pt 0.000 1.610 -4.520", "Pt -4.162 -0.788 2.268", "Pt 2.763 3.210 -2.268", "Pt -2.763 -3.210 2.268", "Pt 4.162 0.788 -2.268", "Pt -1.399 -3.998 -2.268"]}, "notes_on_the_results": {"doubts": ["The two farthest sites differ by 0.017 eV, or 47% of the largest energy near the fault, so the reference is that uncertain."]}, "run_times": ["r²SCAN relaxation of the perfect crystal, in the DFT code (1 atoms): 16 s on 8 vCPUs (AMD EPYC).", "r²SCAN relaxation of a fault, with single points of it and of the perfect crystal, in the DFT code, in which at least one calculation stopped for want of memory (16 atoms): 1,510 s on 16 vCPUs (Intel Xeon).", "a search of a guest's sites and forms on the learned potential PET-MAD (192 atoms): 68 s on 16 vCPUs (AMD EPYC).", "r²SCAN runs of the wide cell without a guest, in the DFT code (192 atoms): 156 s on 16 vCPUs (Intel Xeon 6975P-C).", "r²SCAN runs of the wide cell without a guest, in the DFT code (192 atoms): 38 s on one H100.", "r²SCAN relaxation and single point of a guest at one site, in the DFT code, 5 runs (192 atoms): 94 to 106 s each on one H100.", "PBEsol search for the perfect crystal's volume, in the DFT code (1 atoms): 5 s on 8 vCPUs (AMD EPYC).", "PBEsol single points on r²SCAN's structures, in the DFT code, 4 runs (192 atoms): 704 to 1,736 s each on 16 vCPUs (AMD EPYC 9755, Intel Xeon, Intel Xeon 6975P-C).", "RPBE search for the perfect crystal's volume, in the DFT code (1 atoms): 5 s on 8 vCPUs (AMD EPYC).", "RPBE single points on r²SCAN's structures, in the DFT code, 4 runs (192 atoms): 900 to 1,987 s each on 16 vCPUs (Intel Xeon)."]}